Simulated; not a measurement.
{"formula": "PbPt(SO4)2", "space_group": "C2/m", "property": "Bader charges", "method": {"name": "r²SCAN, with Bader's analysis of the density", "program": "our DFT code", "known_error": "In our tests on over 100 crystals, our DFT code's and VASP's mean charges of an element differed by 0.01 e in the median, and by about 0.3 e at most, in perchlorates, where our DFT code's match a calculation with all the electrons."}, "notes": ["Sites are numbered by element in the order of the structure's list, and are given only where an element's atoms differ by 0.05 e or more.", "A Bader charge is not an oxidation state: in a salt it's usually smaller, and in an alloy it also counts how the atoms share the space.", "Our own script averages the atoms' charges, and gives any maximum of the density on a bond between two like atoms of a non-metal or metalloid to those atoms.", "The values leave out spin–orbit coupling.", "The remaining notes are on the crystal's structure and ground state.", "In our tests on compounds of Rh, Ir, Pd, Pt or Au with oxygen or a halogen, the gap in r²SCAN was typically 30 to 50% narrower than HSE06's, which may itself be too wide."], "values": {"mean_charges_e": {"Pb": 1.61, "Pt": 1.05, "S": 4.03, "O": -1.34}, "charges_of_unlike_sites_e": {"O1": -1.39, "O2": -1.4, "O3": -1.29}, "mean_basin_volumes_Å3": {"Pb": 20.9, "Pt": 23.1, "S": 3.6, "O": 14.9}}, "structure": {"cell": {"a": 10.077, "b": 5.025, "c": 7.886, "beta": 118.26}, "sites": [["Pb", "2a", 0, 0, 0], ["Pt", "2c", 0, 0, 0.5], ["S", "4i", 0.3995, 0, 0.2196], ["O", "4i", 0.2762, 0, 0.265], ["O", "4i", 0.3573, 0, 0.0147], ["O", "8j", -0.0005, 0.2583, 0.6954]], "relaxed_in": "r²SCAN", "starting_structure": "a calculated one from the Alexandria database"}, "ground_state": {"method": "r²SCAN", "program": "our DFT code", "energy_above_hull_meV_per_atom": 28, "magnetic_order": "none"}, "notes_on_the_results": {"notes": ["The basins leave out 3% of the cell, where the density is under 0.001 electrons per bohr³."]}, "run_times": {"this_property": ["Our DFT code, r²SCAN single point with Bader charges (12 atoms, 240 k-points): 34 s on 4 vCPUs (Intel Xeon)."]}}